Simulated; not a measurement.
{"formula": "Tl2PdBr2Cl2", "space_group": "Cmmm", "property": "relaxed structure and formation energy", "method": {"name": "r²SCAN+rVV10", "program": "our DFT code"}, "notes": ["A learned potential took the relaxation's first steps, and DFT finished it. No distortion of lower symmetry was looked for, except any that an order of spins or orbitals brings, so the crystal may be unstable against one.", "The values with spin–orbit coupling rest on a further run, with no atom moved. All the others leave it out. In our tests on six compounds, our DFT code and VASP differed by 0.01 eV per atom on average in the coupling's effect on the formation energy.", "The hull is built from a list of measured and predicted phases of these elements, in the same method. Most of those were relaxed by a learned potential and then loosely by DFT, which in a few left the potential's cell as it was.", "In our tests the cohesive energies of 22 transition metals missed by 0.4 eV per atom on average, and a compound carries its elements' errors in proportion.", "Without spin–orbit coupling, which lowers free atoms of Tl, Pb, Bi and Po, the cohesive energy is too high.", "Our list of phases has no other structure of this formula, so none was compared."], "caution": "Some of these results are doubtful; see the notes after them.", "values": {"formation_energy_eV_per_atom": -0.868, "energy_above_hull_meV_per_atom": 10, "cohesive_energy_eV_per_atom": 2.97, "band_gap_eV": 0.74, "gap_is_direct": false, "least_direct_gap_eV": 1.35, "density_g_per_cm3": 5.68, "volume_Å3_per_atom": 31.13, "magnetic_order": "none", "formation_energy_with_spin_orbit_eV_per_atom": -0.815, "band_gap_with_spin_orbit_eV": 0.71, "least_direct_gap_with_spin_orbit_eV": 1.31, "dimensions_of_bonding": 3, "is_polar": false, "nearest_neighbours_Å": {"Pd–Cl": 2.31, "Pd–Br": 2.46, "Tl–Cl": 3.24}, "neighbours": {"Tl": "4 Cl at 3.24 Å and 4 Br at 3.39 Å [TlCl₄Br₄ cube]", "Pd": "2 Cl at 2.31 Å and 2 Br at 2.46 Å [PdCl₂Br₂ square]", "Br": "1 Pd at 2.46 Å and 4 Tl at 3.39 Å", "Cl": "1 Pd at 2.31 Å and 4 Tl at 3.24 Å"}, "lowest_mixture_of_other_formulas": [{"formula": "Tl3PdCl5", "space_group": "Pbca", "share_of_atoms": 0.514, "formation_energy_eV_per_atom": -1.075, "structure_is_from": "the Materials Project"}, {"formula": "Tl3PdBr5", "space_group": "Pbca", "share_of_atoms": 0.343, "formation_energy_eV_per_atom": -0.781, "structure_is_from": "the Materials Project"}, {"formula": "PdBr2", "space_group": "P2_1/c", "share_of_atoms": 0.143, "formation_energy_eV_per_atom": -0.4, "structure_is_by_analogy": true}], "energy_above_that_mixture_meV_per_atom": 10}, "structure": {"cell": {"a": 9.731, "b": 10.631, "c": 4.213}, "sites": [["Tl", "4e", 0.25, 0.25, 0], ["Pd", "2c", 0.5, 0, 0.5], ["Br", "4h", 0.2475, 0, 0.5], ["Cl", "4j", 0, 0.2825, 0.5]], "relaxed_in": "r²SCAN+rVV10", "before_relaxation": {"source": "a calculated one, made by putting other elements into a structure from the Materials Project or the Crystallography Open Database and relaxing it with the learned potential PET-OMat", "space_group": "Cmmm", "cell": {"a": 10.389, "b": 10.698, "c": 4.384}, "sites": [["Tl", "4e", 0.25, 0.25, 0], ["Pd", "2c", 0.5, 0, 0.5], ["Br", "4h", 0.2621, 0, 0.5], ["Cl", "4j", 0, 0.2827, 0.5]]}}, "notes_on_the_results": {"notes": ["Through its 4 Br and 4 Cl, Tl shares faces with 2 Tl, edges with 4 Tl and 4 Pd, and corners with 8 Tl. Through its 2 Br and 2 Cl, Pd shares edges with 8 Tl.", "The formation energy is relative to hcp Tl, fcc Pd (ferromagnetic in r²SCAN+rVV10, unlike the real metal; the moments lower that metal by about 10 meV per Pd atom), solid Br₂ and Cl₂ molecules.", "The relaxed crystal is itself among the listed phases, one from OQMD.", "No moments survive from a start with parallel spins.", "The band gap is indirect, from Γ to the zone-boundary point k = (0, 1, 0). The least direct gap lies at a point near k = (0, 1, 0.14). Here k is in the reciprocal axes of the conventional cell.", "In our tests on compounds of Rh, Ir, Pd, Pt or Au with oxygen or a halogen, so narrow a gap in r²SCAN+rVV10 was typically 45 to 65% narrower than HSE06's, which may itself be too wide."], "on_the_method": {"known_error": "On compounds with a large volume per atom in our tests, it missed measured formation enthalpies by 0.06 eV per atom and volumes by 1.7% on average. Its competing phases and elements may have used any of our builds. Put on one zero, their energies agreed within 0.13 meV per atom in nine of ten, but about one magnetic run in fifty ended in another state."}}, "run_times": {"relaxation_and_ground_state": ["Our DFT code, r²SCAN+rVV10 single point, 3 runs (7 atoms): from 4 s (54 k-points) to 13 s (192 k-points) on 4 vCPUs, summing to 28 s.", "Our DFT code, r²SCAN+rVV10 relaxation, 2 runs (7 atoms): 13 s (80 k-points, 3 steps) and 15 s (48 k-points, 7 steps) on 4 vCPUs (Intel Xeon).", "Our DFT code, r²SCAN+rVV10 relaxation (7 atoms, 168 k-points, 2 steps): 5 s on 16 vCPUs (Intel Xeon).", "Our DFT code, r²SCAN+rVV10 single point with band energies (7 atoms, 120 k-points, bands at 116 k-points): 8 s on 16 vCPUs (Intel Xeon).", "Our DFT code, r²SCAN+rVV10 single point with band energies (7 atoms, 120 k-points, bands at 28 k-points): 7 s on 4 vCPUs (AMD EPYC).", "Our DFT code, r²SCAN+rVV10+SOC single point with band energies (7 atoms, 54 k-points, bands at 12 k-points): 8 s on 16 vCPUs (Intel Xeon).", "Together these used 9.8 vCPU-minutes."]}}